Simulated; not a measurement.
{"formula": "YOF", "space_group": "Fddd", "property": "relaxed structure and formation energy", "method": {"name": "r²SCAN", "program": "dft", "known_error": "On oxides and halides in our tests, it missed measured formation enthalpies by 0.07 eV per atom and volumes by 1% on average. Its competing phases and elements may have used one too. Put on one zero, their energies agreed within 0.13 meV per atom in nine of ten, but about one magnetic run in fifty ended in another state."}, "notes": ["The hull is built from a list of measured and predicted phases of these elements, in the same method. Most of those were relaxed by a learned potential and then loosely by DFT, which in a few left the potential's cell as it was.", "In our tests the cohesive energies of 22 transition metals missed by 0.4 eV per atom on average, and a compound carries its elements' errors in proportion.", "The formation energy is relative to hcp Y (ferromagnetic in r²SCAN, unlike the real metal; the moments lower that metal by about 40 meV per Y atom), O₂ molecules and F₂ molecules.", "The gap in r²SCAN is typically 20 to 30% too narrow, by our tests."], "caution": "Some of these results are doubtful; see the notes after them.", "values": {"formation_energy_eV_per_atom": -4.145, "energy_above_hull_meV_per_atom": 64, "cohesive_energy_eV_per_atom": 6.76, "band_gap_eV": 5.57, "gap_is_direct": false, "least_direct_gap_eV": 5.69, "density_g_per_cm3": 4.77, "volume_Å3_per_atom": 14.38, "magnetic_order": "none", "dimensions_of_bonding": 3, "is_polar": false, "nearest_neighbours_Å": {"Y–F": 2.23, "Y–O": 2.26}, "neighbours": {"Y": "2 F at 2.23 Å and 4 O (2 at 2.26 and 2 at 2.27 Å)", "O": "4 Y (2 at 2.26 and 2 at 2.27 Å)", "F": "2 Y at 2.23 Å (180° apart)"}, "shortest_distances_of_other_pairs_Å": {"Y–Y": 3.5}, "lowest_mixture_of_other_formulas": [{"formula": "Y7O6F9", "space_group": "C2", "share_of_atoms": 0.815, "formation_energy_eV_per_atom": -4.252, "structure_is_from": "the Materials Project"}, {"formula": "Y2O3", "space_group": "Ia-3", "share_of_atoms": 0.185, "formation_energy_eV_per_atom": -3.871, "structure_is_from": "the Materials Project"}], "energy_above_that_mixture_meV_per_atom": 36}, "measured": ["Measured on YOF (R-3m): band gap 7.2 eV (powder).", "Measured on YOF (phase not stated): density 5.18 g/cm³.", "Measured on YOF (rhombohedral, R-3m): density 5.23 g/cm³ (powder, X-ray density, X-ray diffraction).", "Measured on YOF (R-3m): formation enthalpy -1235 kJ/mol (powder, 298 K, oxide melt drop solution calorimetry).", "Measured on YOF (R-3m): volume 13.10 Å³/atom (diffraction)."], "structure": {"origin_choice": 2, "cell": {"a": 7.367, "b": 8.742, "c": 10.716}, "sites": [["Y", "16f", 0.125, 0.4248, 0.125], ["O", "16g", 0.125, 0.125, 0.4919], ["F", "16c", 0, 0, 0]], "relaxed_in": "r²SCAN", "before_relaxation": {"source": "a calculated one from the Open Quantum Materials Database", "space_group": "Fddd", "origin_choice": 2, "cell": {"a": 7.326, "b": 8.721, "c": 10.664}, "sites": [["Y", "16f", 0.125, 0.4251, 0.125], ["O", "16g", 0.125, 0.125, 0.4916], ["F", "16c", 0, 0, 0]]}}, "notes_on_the_results": {"notes": ["A learned potential took the relaxation's first steps, and DFT finished it. Its relaxation looked for no distortion of lower symmetry, except any that an order of spins or orbitals brings. A separate calculation of its harmonic phonons, in the same method, gave an imaginary mode. That may mean that the crystal would distort at 0 K. These values are for the structure as given.", "Through its 4 O and 2 F, Y shares edges with 3 Y, and corners with 8 Y (Y–O/F–Y 113 to 180°).", "The crystal lies 64 meV per atom above another structure of this formula, a measured one (COD 2106385) in space group R-3m. That structure has a formation energy of −4.209 eV per atom and 13.1 Å³ per atom, and is listed with 6 atoms in its primitive cell. On its own mesh of k-points, that structure's gap is 5.6 eV in r²SCAN.", "No moments survive from a start with parallel spins.", "The band gap is indirect, from a point near k = (0.52, 0, 0) to Γ. The least direct gap lies at Γ. Here k is in the reciprocal axes of the conventional cell."]}, "run_times": {"relaxation_and_ground_state": ["The learned potential PET-MAD, first guess at the structure, which DFT may not use (12 atoms): 10 s on 4 vCPUs (Intel Xeon).", "r²SCAN single point, 2 runs (12 atoms): 8 s (245 k-points) and 9 s (4×4×4 k-mesh, spin-polarised) on 4 vCPUs (AMD EPYC).", "r²SCAN relaxation (12 atoms, 4×4×4 k-mesh, 5 steps): 9 s on 4 vCPUs (AMD EPYC).", "r²SCAN single point with band energies, 2 runs (12 atoms, 4×4×4 k-mesh): 7 s (bands at 16 k-points) and 13 s (bands at 88 k-points) on 4 vCPUs (AMD EPYC).", "Together these used 3.7 vCPU-minutes."]}}